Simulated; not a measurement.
{"formula": "HgIn2Te4", "space_group": "I-4", "property": "Raman spectrum", "method": {"name": "harmonic modes at Γ, from force constants by displacements in r²SCAN+rVV10, and Born charges and Raman tensors by perturbation theory in r²SCAN, with Placzek's formula for a powder's areas at 532 nm and 300 K, off resonance", "program": "The DFT code, with our own scripts for the modes, their symmetries and their areas", "known_error": "In our tests on 40 insulators, half of 110 measured Raman lines were met within 1.4%, and nine in ten within 7%; the line of largest area was the one that is measured strongest in 8 of 10 crystals (whose spectra we took from memory), and no efficiency was set against a measured one."}, "notes": ["Strongest means of largest area. Widths aren't calculated, and a narrow line may stand taller.", "Only a few kinds of bond are examined in naming a mode's motion, so it may also stretch others.", "Stability away from Γ wasn't calculated.", "The values leave out spin–orbit coupling.", "The remaining notes are on the crystal's structure and ground state.", "Without spin–orbit coupling, a narrow gap in r²SCAN+rVV10 of a compound of Sb, Te, Hg or Tl can be too wide as well as too narrow.", "With spin–orbit coupling a gap in r²SCAN+rVV10 is usually too narrow, so it needn't be nearer the real one than the gap without."], "caution": "Some of these results are doubtful; see the notes after them.", "values": {"lines_allowed_by_symmetry": 13, "strongest_line_cm-1": 99, "strongest_line_percent_of_area": 63, "strongest_line_efficiency_1e-9_per_cm_per_sr": 24000, "total_efficiency_1e-9_per_cm_per_sr": 38000, "lines": [{"frequency_cm-1": 37, "symmetry": "E", "area_percent_of_strongest": null, "kinetic_energy_and_motion": "Hg 45%, Te 40%, In 15%"}, {"frequency_cm-1": 44, "symmetry": "B", "area_percent_of_strongest": null, "kinetic_energy_and_motion": "Hg 48%, Te 28%, In 24%"}, {"frequency_cm-1": 57, "symmetry": "E", "area_percent_of_strongest": 20, "kinetic_energy_and_motion": "Te 51%, In 43%"}, {"frequency_cm-1": 75, "symmetry": "B", "area_percent_of_strongest": 9, "kinetic_energy_and_motion": "Te 58%, In 42%"}, {"frequency_cm-1": 99, "symmetry": "A", "area_percent_of_strongest": 100, "kinetic_energy_and_motion": "Te 100%"}, {"frequency_cm-1": 114, "symmetry": "E", "area_percent_of_strongest": 10, "kinetic_energy_and_motion": "Te 70%, Hg 27%; stretches Hg–Te"}, {"frequency_cm-1": 123, "symmetry": "A", "area_percent_of_strongest": 5, "kinetic_energy_and_motion": "Te 100%"}, {"frequency_cm-1": 127, "symmetry": "B", "area_percent_of_strongest": 2, "kinetic_energy_and_motion": "Te 60%, Hg 30%; stretches Hg–Te"}, {"frequency_cm-1": 133, "symmetry": "A", "area_percent_of_strongest": 3, "kinetic_energy_and_motion": "Te 100%; stretches In–Te"}, {"frequency_cm-1": 146, "symmetry": "B", "area_percent_of_strongest": 4, "kinetic_energy_and_motion": "Te 53%, In 46%; stretches In–Te"}, {"frequency_cm-1": 160, "symmetry": "E", "area_percent_of_strongest": 4, "kinetic_energy_and_motion": "In 56%, Te 44%; stretches In–Te"}, {"frequency_cm-1": 168, "symmetry": "E", "area_percent_of_strongest": 2, "kinetic_energy_and_motion": "In 58%, Te 42%; stretches In–Te"}, {"frequency_cm-1": 178, "symmetry": "B", "area_percent_of_strongest": "<1", "kinetic_energy_and_motion": "In 54%, Te 46%; stretches In–Te"}], "optical_modes_by_where_symmetry_allows_them": {"Raman": "3A", "Raman and infrared": "5B + 5E"}, "mean_electronic_permittivity": 9.71}, "measured": ["Measured on HgIn2Te4 (defect stannite, I-42m): electronic permittivity 8.57 (single crystal, in the basal plane, 300 K, infrared reflectivity).", "Measured on HgIn2Te4 (defect stannite, I-42m): electronic permittivity 8.53 (single crystal, along c, 300 K, infrared reflectivity)."], "structure": {"cell": {"a": 6.284, "c": 12.457}, "sites": [["Hg", "2a", 0, 0, 0], ["In", "2b", 0, 0, 0.5], ["In", "2c", 0, 0.5, 0.25], ["Te", "8g", 0.2221, 0.2732, 0.6383]], "relaxed_in": "r²SCAN+rVV10", "starting_structure": "a measured one from the Crystallography Open Database"}, "ground_state": {"method": "r²SCAN+rVV10", "program": "dft", "energy_above_hull_meV_per_atom": 0, "magnetic_order": "none"}, "notes_on_the_results": {"notes": ["Its lines under 50 cm⁻¹ aren't counted among the strongest, in the shares or in the efficiencies. They lie close to the laser's own line, and their areas go nearly as the inverse square of an unsure frequency. As calculated, and in percent of the strongest line above 50 cm⁻¹, those areas are 35 at 37 and 2 at 44 cm⁻¹.", "In the vibration at 99 cm⁻¹, with the largest move of an atom taken as 0.1 Å, the first-order changes of length include +0.03 to +0.05 Å for In–Te (2.80 to 2.82 Å long) and +0.05 Å for Hg–Te (2.84 Å long).", "For the three strongest lines above 50 cm⁻¹, the sites with at least 15% of the kinetic energy are: Te (100%) in the A line at 99 cm⁻¹; Te (51%) and In1 (32%) in the E line at 57 cm⁻¹; Te (70%) and Hg (27%) in the E line at 114 cm⁻¹. An element's sites are numbered in the structure's order.", "With a least direct gap of only 0.96 eV in r²SCAN+rVV10, the Raman strengths are rough, and in our test a gap of 1.2 eV gave ZnO the wrong strongest line. They grow fast as a gap narrows, so any error in the gap shows in them, and a laser of 2.33 eV that is near the real gap, or above it, gives other strengths, by resonance.", "Polar modes are given at their transverse frequencies, with only the Raman area that is scattered within about 15 cm⁻¹ of those. Their longitudinal and oblique waves scatter at other frequencies, up to 184 cm⁻¹, and are left out of the lines, the total and the shares."]}, "run_times": {"this_property": ["r²SCAN+rVV10 finite-difference Γ-point phonons with their ground state (7 atoms, 5×5×5 k-mesh): 4.4 min on 4 vCPUs (Intel Xeon 6975P-C).", "r²SCAN DFPT permittivity and Born charges with their ground state (7 atoms, 5×5×5 k-mesh, 9×9×9 k-mesh for the density and further k-points of its own for the field's response): 79 s on 16 vCPUs (AMD EPYC).", "r²SCAN DFPT Raman tensors and χ⁽²⁾ with their ground state (7 atoms, 4×4×4 k-mesh, 10×10×10 k-mesh for the density and further k-points of its own for the field's response): 11 min on 16 vCPUs (AMD EPYC).", "Together these used 3.7 vCPU-hours."]}}